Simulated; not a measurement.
{"fragment": "Al(CH3)3", "formula": "AlC3H9", "covered_by": "Ti*, 25 in the cell, or 17.9 a nm²", "face": "Al₃Ti(110)", "about": "Part of a network of reactions for the thermal atomic layer deposition of Al3Ti on itself. The slab was cut from the crystal at rev-vdW-DF2's lattice (a = 3.833, c = 8.610 Å), and is 8.1 Å thick, with its lowest 57% of atoms held and Al outermost. In rev-vdW-DF2 it had the lowest surface energy of 23 endings of 9 low-index faces that aren't polar, each in its smallest cell, at chemical potentials midway between those of the film's equilibria with its two neighbouring solids. In rev-vdW-DF2's tests of this slab with Cl, CO and an adatom, a finer k-mesh than the energies' moved an energy of adsorption by up to 0.03 eV (1.9%), a wider cell (where the site was the same) by 0.007 eV (0.5%), and more held layers by 0.07 eV (4.5%), where the percentages are of those energies' mean size.", "method": "Plane-wave PAW DFT in our DFT code. rev-vdW-DF2 made the structures and vibrations, from starts that learned potentials proposed, and r²SCAN+rVV10, optB88-vdW and RPBE are single points on those structures. optB88-vdW is close kin to rev-vdW-DF2, so their agreement shows little. RPBE has no dispersion, so it binds large fragments too weakly, to the slab and to each other. A star marks what is adsorbed. Energies are electronic, with no zero-point energy unless they say so. PET-MAD ran with D3 dispersion. The slab is Al66Ti18, with its lowest 48 atoms held, in a cell of 1.40 nm² by 27.5 Å, with a dipole correction. Its k-mesh is 2×2 shifted for structures and 3×3 shifted for energies, which are extrapolated from a Gaussian smearing of 0.2 eV. Each energy had a search for lower electronic states. rev-vdW-DF2's also tested for a magnet, and the other methods have spin only where it found one. But r²SCAN+rVV10, which favours magnets, was tried with spin on this layer in any case. In a bond or a structure the slab's atoms are marked (s) and the layer's (l), and z is from the slab's highest atom under the layer alone. Atoms count as bonded within 1.22 times the sum of their covalent radii plus 0.1 Å, and hollows of different stacking aren't told apart. Wavenumbers are with the slab held still, so by the reduced mass the stretch of a bond to one of its atoms is too low, by up to about half where that atom is much the lighter. The layer is held still too, so the stretch of a heavy atom's bond to one of its light atoms can be several times too low. The layer serves as the surface. Its atoms stay near their places in the lowest arrangement found in which all touch the slab, and none of the slab's moves by over about 1.8 Å. Each energy is taken against that layer alone. Whatever the equation names is added to the whole layer. Whether such a layer would form, or last at a process's temperature, isn't tested here.", "the_layer_alone_in_rev-vdW-DF2": {"copies_by_their_bonds": {"Ti to 1 Al": 11, "Ti to 4 Al and 1 Ti": 6, "Ti to 5 Al": 6, "Ti to 2 Al": 2}, "contacts_of_bonding_length_between_copies": {"Ti–Ti": 77}, "it_rebuilds_the_face": "It moves atoms of the slab by up to about 1.1 Å."}, "known_errors": ["Against 9 binding energies of H, O and small molecules on Ru, Rh and Ir, derived from measurements, the mean absolute error was 0.33 eV (29% of the mean size) in rev-vdW-DF2, 0.49 (43%) in r²SCAN+rVV10, 0.33 (29%) in optB88-vdW and 0.29 (25%) in RPBE. In rev-vdW-DF2, all of them were too strong. RPBE's error is mostly that of NH₃ and two alkanes, which it binds too weakly or not at all. In rev-vdW-DF2, 7 differences between them of over 0.2 eV (0.61 on average) were 25% off, and 100% had the right sign. So rev-vdW-DF2 missed our pass mark (0.2 eV and 25%, with differences under 50% off and 85% right in sign). Trends between faces are barely tested. No measured case had a halogen, a precursor or a large ligand, or was on Mo or a compound.", "In all 26 whole reactions that were checked against tabulated enthalpies (of metal halides, carbonyls and RuO₄), all four methods put the way from the gaseous precursor to the film too far uphill, by a mean 1.6 to 1.9 eV a molecule (47% to 57% of the mean size). Their spread doesn't show this error, and how it's shared among the steps is unknown.", "That check is of clean faces. Among spectators only two values were checked, water's binding among O on Ru and CO's barrier to burning among O on Rh (with 0.44 of a layer, against the measured 0.5), and the mean absolute error was 0.18 eV (20% of the mean size) in rev-vdW-DF2, 0.33 (37%) in r²SCAN+rVV10, 0.18 (21%) in optB88-vdW and 0.27 (30%) in RPBE. These are too few for a pass.", "A lower arrangement may exist. A fragment that is no step's reactant has seldom had such a start.", "Of 161 random states and tops on covered faces, a search twice as long from another seed found one lower by over 0.1 eV for 29 (18%), by 1.12 eV at most, and only a higher one for 25. It found one for 1 of the 2 that had none.", "In 14 random cases with no spin in the narrower cells, VASP's r²SCAN+rVV10 gave the saddles' heights over their two ends within 0.008 eV of this program's on average (1.0% of their mean size), and 0.04 eV at worst."], "search": "The learned potential PET-MAD relaxed 112 starts, and then 64 changes to the lowest. The starts brought the free molecule down onto the layer, and as that could bond its centre to the surface, 48 more were docked. Another learned potential relaxed the lowest again, with more starts. DFT relaxed 5 of the proposed structures.", "reaction": "Al(CH3)3(g) → Al(CH3)3*", "its_energy_eV": {"covered": {"rev-vdW-DF2": -3.27, "r²SCAN+rVV10": -3.64, "optB88-vdW": -3.16, "RPBE": -1.99, "range": "1.65 eV, 55% of their mean size (0.48 eV without RPBE)", "signs": "agree"}}, "in_rev-vdW-DF2": {"bonded": "Al to 7 Ti; C to 1 Ti (×2); C to 2 Ti", "bonds_to_the_slab_Å": {"Al1–Ti(l)": [2.76, 2.82, 2.86, 2.87, 2.89, 2.95, 3.04], "C2–Ti(l)": [2.24], "C6–Ti(l)": [2.38, 2.44], "C10–Ti(l)": [2.23]}, "own_bonds_Å": {"Al1–C2": 2.23, "Al1–C6": 2.28, "Al1–C10": 2.21}, "bader_charge_e": "not given, as its basins were doubtful", "work_function_eV": {"the_layer_alone": 3.64, "with_it": 3.33}, "wavenumbers_cm-1": "62 121 131 175 191 201 207 239 249 255 286 307 357 364 391 481 498 555 568 611 640 1131 1147 1246 1308 1373 1389 1400 1417 1419 2683 2716 2718 2785 2806 2818 2950 3013 3023", "structure_Å": "Al1 0.00 0.00 2.92; C2 -1.34 -1.42 4.01; H3 -2.44 -1.18 4.04; H4 -1.24 -2.53 3.99; H5 -0.97 -1.13 5.01; C6 -0.86 1.87 3.91; H7 -1.96 2.10 4.02; H8 -0.34 2.85 4.07; H9 -0.65 1.32 4.84; C10 1.59 -0.28 4.44; H11 1.98 -1.30 4.68; H12 2.46 0.44 4.41; H13 1.03 0.02 5.34; Ti(l) 0.18 2.62 1.89; Ti(l) 1.57 0.27 0.52; Ti(l) 2.73 -0.79 2.59; Ti(l) -0.98 -0.08 0.35; Ti(l) 0.67 -2.52 1.73; Ti(l) -2.21 1.81 1.88; Ti(l) -2.17 -1.76 1.96"}, "notes": ["So that value says nothing of the layer's effect, and isn't given."], "doubts": ["Some of these results are doubtful; see the notes after them."], "notes_on_the_results": {"doubts": ["Al(CH3)3* moves distant atoms of the slab or the layer by up to 0.81 Å, so its energy may include a change of the face itself.", "Al(CH3)3* had the program's warning on its electronic state: changed order, unconfirmed state.", "In rev-vdW-DF2 3 of 5 starts of Al(CH3)3* didn't stay as they were. The lowest of those became Al(CH3)2* + CH3*, 0.64 eV below the given state, which may be short-lived.", "On PET-MAD 16 of 112 starts of Al(CH3)3* broke up, so it may split as it lands. Its state is only the lowest that stayed whole.", "The layer alone had the program's warning on its electronic state: changed order."]}, "run_times": ["a search for a fragment's layers with the learned potential PET-MAD (114 atoms): 2,484 s on 16 vCPUs (AMD EPYC).", "anneals by molecular dynamics, and relaxations with a learned potential, and not DFT (109 atoms): 107 s on one shared H100.", "relaxations with a learned potential, and not DFT, 2 runs (109 to 122 atoms): 1 to 17 s each on one shared H100.", "rev-vdW-DF2 relaxation of a slab in our DFT code, 8 runs (109 to 122 atoms): 112 to 2,110 s each on 16 vCPUs (AMD EPYC, Intel Xeon).", "rev-vdW-DF2 single point on a slab in our DFT code, with a search for lower electronic states, 5 runs (109 to 122 atoms): 36 to 1,261 s each on 16 vCPUs (AMD EPYC, Intel Xeon).", "a search for a fragment's poses with the learned potential PET-MAD (122 atoms): 1,519 s on 16 vCPUs (AMD EPYC).", "r²SCAN+rVV10 single point on a slab in our DFT code, with a search for lower electronic states, 2 runs (109 to 122 atoms): 231 to 441 s each on 16 vCPUs (AMD EPYC, Intel Xeon).", "optB88-vdW single point on a slab in our DFT code, with a search for lower electronic states, 2 runs (109 to 122 atoms): 60 to 71 s each on 16 vCPUs (AMD EPYC).", "RPBE single point on a slab in our DFT code, with a search for lower electronic states, 2 runs (109 to 122 atoms): 184 to 239 s each on 16 vCPUs (Intel Xeon).", "r²SCAN+rVV10 single point on a slab in our DFT code, with a search for lower electronic states, 2 runs (109 to 122 atoms): 2,015 to 2,964 s each on 32 vCPUs (AMD EPYC).", "rev-vdW-DF2 force constants of an adsorbate by finite differences in our DFT code, 3 runs (122 atoms): 443 to 1,344 s each on 16 vCPUs (AMD EPYC, Intel Xeon)."]}